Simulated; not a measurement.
{"formula": "Mg8NiRh2", "space_group": "C2/m", "property": "electric field gradients and quadrupole couplings", "method": {"name": "r²SCAN", "program": "our DFT code", "known_error": "In our tests on 74 crystals, 83 quadrupole couplings of various elements lay typically 10% from the measured ones, and within 25% four times in five, though small ones can be far off."}, "notes": ["The gradients are for atoms at rest. Vzz is the tensor's principal value of largest size. A coupling is the size of eQVzz/h, for the isotope's tabulated quadrupole moment Q (Stone, IAEA, INDC(NDS)-0833, 2021). A site's number counts its element's sites in the structure's order.", "The gradient at Ni is less sure than the known error says. In our repeats of gradients over 0.3 × 10²¹ V/m² that passed our other checks, our DFT code's and VASP's sizes differed by over a quarter at 17 of 48 sites of Ni and 12 of 44 of Ir, against 4% of all others."], "caution": "Some of these results are doubtful; see the notes after them.", "values": {"sites": {"Mg1": {"Vzz_1e21_V_per_m2": 1.21, "asymmetry": 0.36, "Vzz_axis": "towards a neighbouring Rh", "isotope": "25Mg", "quadrupole_coupling_size_MHz": 5.81, "highest_NQR_line_MHz": 1.7}, "Mg2": {"Vzz_1e21_V_per_m2": -0.77, "asymmetry": 0.32, "Vzz_axis": "at 37° to its shortest bond (to Rh)", "isotope": "25Mg", "quadrupole_coupling_size_MHz": 3.7, "highest_NQR_line_MHz": 1.09}, "Mg3": {"Vzz_1e21_V_per_m2": 0.97, "asymmetry": 0.41, "Vzz_axis": "at 49° to its shortest bond (to Rh)", "isotope": "25Mg", "quadrupole_coupling_size_MHz": 4.67, "highest_NQR_line_MHz": 1.36}, "Mg4": {"Vzz_1e21_V_per_m2": -1.39, "asymmetry": 0.01, "Vzz_axis": "along a (along its bonds to Mg and Rh)", "isotope": "25Mg", "quadrupole_coupling_size_MHz": 6.71, "highest_NQR_line_MHz": 2.01}, "Ni": {"Vzz_1e21_V_per_m2": 1.22, "asymmetry": 0.63, "isotope": "61Ni", "quadrupole_coupling_size_MHz": 4.79, "highest_NQR_line_MHz": 2.55}, "Rh": {"Vzz_1e21_V_per_m2": null}}}, "structure": {"cell": {"a": 13.739, "b": 4.513, "c": 6.939, "beta": 118.09}, "sites": [["Mg", "4i", 0.1163, 0, 0.4436], ["Mg", "4i", 0.1732, 0, 0.9176], ["Mg", "4i", 0.3506, 0, 0.7941], ["Mg", "4i", 0.4629, 0, 0.2753], ["Ni", "2a", 0, 0, 0], ["Rh", "4i", 0.2881, 0, 0.3521]], "relaxed_in": "r²SCAN", "starting_structure": "a calculated one from the Alexandria database"}, "ground_state": {"method": "r²SCAN", "program": "our DFT code", "energy_above_hull_meV_per_atom": 53, "magnetic_order": "none"}, "notes_on_the_results": {"notes": ["In 10²¹ V/m², Vzz comes out as −0.46 (asymmetry 0.67) at Rh. That isn't given as a value, since it changes much with the k-points.", "At Ni, a coarser mesh of k-points may change the gradient by up to a quarter, or by 0.04 × 10²¹ V/m² where it is small.", "The remaining notes are on the crystal's structure and ground state.", "The crystal's relaxation moved far from the starting structure."]}, "run_times": {"this_property": ["Our DFT code, r²SCAN single point with electric field gradients, 2 runs (11 atoms): 14 s (480 k-points) and 18 s (1,080 k-points) on 16 vCPUs (AMD EPYC)."]}}